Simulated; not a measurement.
{"formula": "BaWO2F4", "space_group": "P2/c", "property": "refractive index and optical absorption", "method": {"name": "r²SCAN by independent particles, moved to HSE06's gap, without excitons, local fields, phonons or spin–orbit coupling", "program": "dft", "known_error": "In our tests on 54 crystals with direct gaps over 1.2 eV, it missed the refractive index measured below the gap by 3% on average, while Abbe numbers were about a quarter too high, and absorption near the edge was often only half the measured."}, "notes": ["If p, d or f levels of W form a band edge, spin–orbit coupling mixes them, which can brighten a weak or forbidden transition, though not one that parity forbids, and can shrink the spread between polarisations.", "The onsets share the error of HSE06's gap. In our tests on 35 oxides of early transition metals to which it gave over 4 eV, HSE06's gap was always wider than the measured one, mostly an edge of absorption, by 1.0 eV on average.", "Coordinates of k are in the reciprocal axes of the conventional cell.", "The remaining notes are on the crystal's structure and ground state.", "In a wide-gap oxide of Ti, V, Nb, Ta, Mo or W, the gap in r²SCAN is typically 0 to 15% below the measured edge of absorption, by our tests."], "caution": "Some of these results are doubtful; see the notes after them.", "structure": {"cell": {"a": 14.068, "b": 5.036, "c": 19.414, "beta": 133.37}, "sites": [["Ba", "4g", 0.22, 0.0456, 0.112], ["Ba", "4g", 0.2782, 0.0385, 0.892], ["W", "4g", 0.039, 0.4651, 0.8898], ["W", "4g", 0.4641, 0.4444, 0.8516], ["O", "4g", 0.0756, 0.2947, 0.1474], ["O", "4g", 0.1286, 0.4026, 0.3665], ["O", "4g", 0.3846, 0.417, 0.2418], ["O", "4g", 0.4192, 0.3235, 0.0681], ["F", "4g", 0.0193, 0.2351, 0.5569], ["F", "4g", 0.0712, 0.2398, 0.718], ["F", "4g", 0.1567, 0.127, 0.9469], ["F", "4g", 0.1682, 0.4388, 0.5229], ["F", "4g", 0.3353, 0.4413, 0.3548], ["F", "4g", 0.332, 0.1273, 0.7827], ["F", "4g", 0.4265, 0.2049, 0.6433], ["F", "4g", 0.4871, 0.2099, 0.5413]], "relaxed_in": "r²SCAN", "starting_structure": "a calculated one from the Open Quantum Materials Database"}, "values": {"refractive_index_at_long_wavelengths": 1.69, "electronic_permittivity": 2.86, "refractive_index_at_589_nm": 1.71, "refractive_index_at_589_nm_by_polarisation": {"along b": 1.69, "along c": 1.71, "perpendicular to the bc plane": 1.73}, "birefringence_at_long_wavelengths": 0.043, "birefringence_at_589_nm": 0.048, "abbe_number": 47, "onset_of_direct_absorption_at_1_per_μm_eV": 6.05, "onset_above_band_gap_eV": 0.18, "onset_of_direct_absorption_at_10_per_μm_eV": 6.88, "direct_absorption_at_589_nm_per_μm": 0, "efficiency_of_an_ideal_solar_cell_0.5_μm_thick_by_direct_absorption_percent": 0.0}, "ground_state": {"method": "r²SCAN", "program": "dft", "energy_above_hull_meV_per_atom": 0, "magnetic_order": "none"}, "notes_on_the_results": {"notes": ["Every transition is moved up by 1.23 eV, which makes the least direct gap 5.89 eV, as in HSE06. That is also its band gap, to within 0.02 eV.", "The transition across r²SCAN's least direct gap, at the zone-boundary point k = (0.5, 0, 0), is forbidden or nearly so: its Kane energy 2|p|²/m is under 0.01 eV. The first transition at that point whose mean Kane energy is 1 eV or more lies 1.05 eV higher.", "Some polarisation reaches 1 per μm at 5.95 eV, and at 6.10 eV all of them do, a spread of 0.15 eV. The first polarisation lies at 56° from a and the last along c, 75° apart. In between, the strongest absorption falls back to 1.1 per μm, at 6.04 eV.", "Up to 13 eV, the mean ε₂, smoothed by 0.1 eV, has peaks of 6.4 at 7.1 eV, 2.8 at 8.9 eV and 4.1 at 12.4 eV.", "Spin–orbit coupling, which is left out, narrows the least direct gap by 0.08 eV, and may move the onsets by as much."]}, "run_times": {"this_property": ["HSE06 single point with band energies (64 atoms, 6 k-points, bands at 6 k-points): 95 s on 32 vCPUs (Intel Xeon).", "r²SCAN single point with independent-particle optics (64 atoms, 20 k-points, 10-point k-mesh for the optics, 541 bands, k·p interpolation between the k-points): 86 s on 16 vCPUs (AMD EPYC).", "r²SCAN single point with independent-particle optics (64 atoms, 20 k-points, 1 k-point for the optics, 206 empty bands): 56 s on 16 vCPUs (AMD EPYC).", "Together these used 89 vCPU-minutes."]}}